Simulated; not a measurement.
{"formula": "V12CrSn3", "space_group": "Pmmm", "property": "orbital make-up of the electronic states", "method": {"name": "r²SCAN, with Löwdin's projections of the states", "program": "our DFT code", "known_error": "In our tests on 61 crystals, our DFT code and VASP agreed within 0.05 eV on a centre and 1 point on a share nine times in ten, but another choice of orbitals often changes a share by 10 to 60% of itself, and typically moves a centre by 0.1 eV, or by 0.3 for an early metal's d and 0.7 for a metal's p."}, "notes": ["Our DFT code projects the states on free atoms' orbitals, made orthogonal by Löwdin's method, and our own script averages over energy, so counts and shares are approximate.", "A shell's centre is the mean energy of the middle 80% of its filled states, over all its element's atoms, and its marks are the means around their 10% and 90% points. Its count includes its share of the bonds, so a formally empty shell has one too.", "Energies are from the Fermi level, and states are counted down to −17 eV. A shell may have gaps between its marks, so its centre is a mean and needn't be a level. Weight in a distant band can pull a mark far out, and the centre too.", "Densities of states are of both spins, and are converged to about 5%, except beside narrow peaks and in dips. Those at the Fermi level are averaged over about 0.1 eV, so beside a steep edge they take in its tail.", "The rest of the states lies in shells that aren't named, such as most elements' outer s, or in no orbital, as between the atoms. Most metals' empty p shells aren't projected on, so their neighbours' counts and shares take in part of that weight.", "These states are calculated without spin–orbit coupling, which would split Sn 5p.", "The remaining notes are on the crystal's structure and ground state.", "r²SCAN puts the magnetic metals Cr, Fe and Co too low in energy beside many of their compounds, so one that has been made can seem unstable, most of all where that element is among its competing phases.", "r²SCAN can give a metal moments that are too large, or that the real one lacks, and can choose the wrong order."], "caution": "The crystal's structure or ground state is in some doubt; see the notes after the results.", "structure": {"cell": {"a": 4.88, "b": 4.928, "c": 9.775}, "sites": [["V", "2i", 0.263, 0, 0], ["V", "2j", 0.2498, 0, 0.5], ["V", "2r", 0, 0.5, 0.1146], ["V", "2r", 0, 0.5, 0.3693], ["V", "4v", 0.5, 0.2632, 0.2363], ["Cr", "1f", 0.5, 0.5, 0], ["Sn", "1h", 0.5, 0.5, 0.5], ["Sn", "2q", 0, 0, 0.2481]], "relaxed_in": "r²SCAN", "starting_structure": "a calculated one from the Alexandria database"}, "values": {"filled_shells": {"V 3d": {"electrons_per_atom": 4.0, "centre_eV": -1.53, "lower_mark_eV": -3.4, "upper_mark_eV": -0.4}, "Cr 3d": {"electrons_per_atom": 5.1, "centre_eV": -1.91, "lower_mark_eV": -3.0, "upper_mark_eV": -0.7}, "Sn 5s": {"electrons_per_atom": 1.3, "centre_eV": -8.63, "lower_mark_eV": -9.5, "upper_mark_eV": -5.6}, "Sn 5p": {"electrons_per_atom": 3.2, "centre_eV": -3.49, "lower_mark_eV": -5.2, "upper_mark_eV": -1.4}}, "states_at_the_fermi_level_per_eV_per_atom": 0.84, "mean_states_per_eV_per_atom_in_ranges_from_the_fermi_level": {"−1.5 to 0 eV": 1.26, "−0.3 to 0 eV": 0.87, "0 to 0.3 eV": 0.77, "0 to 1.5 eV": 0.9}, "shares_at_the_fermi_level_percent": {"V 3d": 86, "Cr 3d": 3, "Sn 5p": 3, "the rest": 8}, "states_at_the_fermi_level_per_eV_per_atom_of_its_element": {"V 3d": 0.96, "Cr 3d": 0.46, "Sn 5s": 0.014, "Sn 5p": 0.12}}, "ground_state": {"method": "r²SCAN", "program": "our DFT code", "energy_above_hull_meV_per_atom": 39, "magnetic_order": "antiferromagnetic"}, "notes_on_the_results": {"notes": ["Within 1.5 eV of the Fermi level the density of states, per eV and atom and averaged over about 0.1 eV, is highest (1.59) at −1.40 eV. It stays above half of that from −2.63 to +0.08 eV, which reaches beyond those 1.5 eV. Within 1.5 eV of the Fermi level it is lowest (0.74) at +0.20 eV.", "The remaining notes are on the crystal's structure and ground state.", "In its magnetic order, a distortion shifts atoms by up to 0.01 Å, which is averaged out in the structure that is given."]}, "run_times": {"this_property": ["Our DFT code, r²SCAN single point with density of states (32 atoms, 147 k-points, 728-point k-mesh for the density of states, spin-polarised): 7.8 min on 16 vCPUs (AMD EPYC)."]}}